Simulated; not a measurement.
{"series": "Knocking F, kicked with any ligands of its own, off bixbyite In₂O₃, along the normal", "what_changes": "the face and its ending, and with them the slab", "about": "These values are gathered from the members' own records, and the series may have further members that aren't given here. A pair of members is compared in the methods that have both. The methods disagree on it if two put it in opposite orders, each by more than any stated margin, and it's otherwise too close to tell if one is within that margin. Signs are counted likewise. A percentage is null where the mean size is within the margin. Agreement between methods doesn't show that they're right.", "quantities": [{"quantity": "the least kick that takes it off, in eV", "methods_and_checks": ["Molecular dynamics in r²SCAN in VASP, on few k-points, with each threshold found to within 3%. Where surfaces are compared, each has one site, chosen for its few bonds to the host, and beside a foreign atom if any is. It needn't be the easiest site. A group's atoms all get the same velocity, and the threshold for a recoil of just one of them could be quite different. A sample was searched again in other functionals. Three thresholds in r²SCAN were checked against electron-beam damage. A threshold's largest part is the energy to free an atom, which was checked by 24 elements' cohesive energies, without zero-point or spin–orbit terms. In r²SCAN those are a mean of 0.36 eV (6%) off, and the differences between elements 0.51 eV (25%), of which 94% have the right sign. The three thresholds meet the marks that were set beforehand, and those differences miss theirs, of 20%. Neither check has a surface of this sort, so it's unchecked."], "members": [{"member": "fluorinated bixbyite In₂O₃(111), with 10.1 F per nm²: F from atom 117, with 1 bond to In", "r²SCAN": 4.22}, {"member": "fluorinated bixbyite In₂O₃(111), with 3.4 bridging F per nm²: F from atom 123, with 2 bonds to In", "note": "Its own record lists doubts.", "r²SCAN": 5.11}]}, {"quantity": "the frozen removal energy, in eV", "methods_and_checks": ["In VASP, on few k-points. The energy to take the kicked atoms far away with every atom frozen, theirs and the slab's, as single points on the r²SCAN structure. The slab and the free atoms are each neutral, and each the lowest that a few starting spins led to. The other methods start from r²SCAN's electronic states, and only rVV10 has long-range dispersion. Nothing relaxes, so it's more than a desorption energy. It can't be measured."], "members": [{"member": "fluorinated bixbyite In₂O₃(111), with 10.1 F per nm²: F from atom 117, with 1 bond to In", "r²SCAN": 4.31, "r²SCAN+rVV10": 4.35, "PBEsol": 4.19, "RPBE": 3.82, "HSE06": 4.25}, {"member": "fluorinated bixbyite In₂O₃(111), with 3.4 bridging F per nm²: F from atom 123, with 2 bonds to In", "note": "Its own record lists doubts.", "r²SCAN": 5.19, "r²SCAN+rVV10": 5.24, "PBEsol": 5.03, "RPBE": 4.61, "HSE06": 5.11}], "agreement": {"margin": 0.1, "all methods": {"on_each_member's_sign": {"agree": 2, "disagree": 0}, "on_each_pair's_order": {"agree": 1, "disagree": 0}}, "r²SCAN+rVV10 against r²SCAN": {"on_each_member's_sign": {"agree": 2, "disagree": 0}, "on_each_pair's_order": {"agree": 1, "disagree": 0}, "mean_difference": 0.045, "mean_absolute_difference_as_percent_of_the_mean_size": 0.9, "mean_absolute_difference_in_changes_between_members_as_percent_of_their_mean_size": 1.1}, "PBEsol against r²SCAN": {"on_each_member's_sign": {"agree": 2, "disagree": 0}, "on_each_pair's_order": {"agree": 1, "disagree": 0}, "mean_difference": -0.14, "mean_absolute_difference_as_percent_of_the_mean_size": 2.9, "mean_absolute_difference_in_changes_between_members_as_percent_of_their_mean_size": 4.5}, "RPBE against r²SCAN": {"on_each_member's_sign": {"agree": 2, "disagree": 0}, "on_each_pair's_order": {"agree": 1, "disagree": 0}, "mean_difference": -0.535, "mean_absolute_difference_as_percent_of_the_mean_size": 11.3, "mean_absolute_difference_in_changes_between_members_as_percent_of_their_mean_size": 10.2}, "HSE06 against r²SCAN": {"on_each_member's_sign": {"agree": 2, "disagree": 0}, "on_each_pair's_order": {"agree": 1, "disagree": 0}, "mean_difference": -0.07, "mean_absolute_difference_as_percent_of_the_mean_size": 1.5, "mean_absolute_difference_in_changes_between_members_as_percent_of_their_mean_size": 2.3}}}]}